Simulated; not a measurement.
{"formula": "SrMgAu2Si", "space_group": "I-4m2", "property": "optical response and colour of a metal", "method": {"name": "r²SCAN", "program": "dft", "known_error": "In our tests on 21 metals, its reflectance near 633 nm missed the measured one by 4 percentage points in the median, but by 19 to 28 in copper, TiN and AuAl₂, and in an earlier test by 38 in VN."}, "notes": ["The spectrum is that of independent particles, without local fields or spin–orbit coupling. The free electrons' damping isn't calculated, but taken as 0.1 eV. The transitions between bands are smeared by 0.1 eV, and their lifetimes, which would smooth peaks and dips, are left out.", "A reflectance is a flat surface's at normal incidence, and the colour is that of its mirror reflection in daylight. They and ε are means over polarisations. The film is free-standing and has that mean ε, and the sunlight is AM1.5G. The sphere is far smaller than the wavelength, and a value for a range is a mean over photon energy.", "r²SCAN puts the filled d bands of Au too high, so any transitions from them begin too low, in a true metal by some tenths of an eV.", "The lowest plasmon is taken as the first energy at which ε₁ rises through zero with an ε₂ under 2, or under 5 if that zero is sharp. The strongest peak of energy loss can lie far higher. Over 8 eV ε₁ often grazes zero, so the plasmon can be many eV wide, and another zero could have counted. Its energy hasn't been tested against measurement."], "values": {"unscreened_plasma_energy_of_free_electrons_eV": 4.7, "least_unscreened_plasma_energy_over_polarisations_eV": 4.39, "polarisation_of_plasmon_and_onset": "none, as they are those of the mean ε", "lowest_plasmon_eV": 10.21, "interband_onset_eV": null, "reflectance_percent": {"450 nm": 61, "550 nm": 59, "633 nm": 59, "650 nm": 58}, "permittivity_at_633_nm": {"ε1": -5.0, "ε2": 23}, "interband_ε2": {"0.5 eV": 27, "0.75 eV": 25, "1 eV": 27, "1.25 eV": 21, "1.5 eV": 21, "2 eV": 22, "3 eV": 8.2, "5 eV": 5.1}, "plasmonic_quality_−ε1/ε2_at_633_nm": 0.22, "colour_CIELAB": {"L*": 82, "a*": 0, "b*": -1, "C*": 1}, "sunlight_absorbed_by_an_opaque_piece_percent": 40, "daylight_through_a_10_nm_film_percent": 24, "width_of_hyperbolic_range_eV": 0.0, "absorption_of_a_small_sphere_in_water_um2_per_um3": {"400 to 700 nm": 19, "700 to 1350 nm": 6.2}, "mean_interband_ε2_from_800_to_2500_nm": 24}, "structure": {"cell": {"a": 4.384, "c": 11.262}, "sites": [["Sr", "2a", 0, 0, 0], ["Mg", "2c", 0, 0.5, 0.25], ["Au", "4e", 0, 0, 0.3753], ["Si", "2d", 0, 0.5, 0.75]], "relaxed_in": "r²SCAN", "starting_structure": "a calculated one from the Open Quantum Materials Database"}, "ground_state": {"method": "r²SCAN", "program": "dft", "energy_above_hull_meV_per_atom": 99, "magnetic_order": "none"}, "notes_on_the_results": {"notes": ["The free electrons' plasma energy is 4.70 eV (4.8 across c and 4.4 along c). The mean ε₁ first rises through zero at 1.37 eV, but with an ε₂ of 22 that is too damped to count as a plasmon. The lowest zero that is sharp, or has little loss, is the plasmon at 10.21 eV. By axis, the lowest plasmons are: none under 8 eV (a zero at 1.46 eV is too damped) across c and 7.95 eV (a zero at 0.76 eV is too damped) along c.", "Up to 8 eV, the mean ε₂ of the transitions between bands has local peaks of 34 at 0.4 eV, 29 at 0.9 eV, 26 at 1.7 eV and 5.8 at 4.7 eV. It is already over 1 at 0.3 eV, the lowest energy that is looked at, so no onset is given. A clear window, in which it stays under 1 just above the plasmon, is looked for only where the plasmon lies under 5 eV.", "At 633 nm, by axis, ε is 0.12 + 20i across c and −15 + 28i along c. Depending on the polarisation, it reflects 54% across c and 70% along c, a contrast of 16 points.", "Between 0.5 and 5 eV, a small sphere of it in water absorbs with its most prominent peak at 3.96 eV, where its cross-section for each volume is 89 μm² per μm³ and ε is −2.1 + 4.0i for the polarisation that absorbs most. The sphere's plasmon needs ε₁ near −3.5 and a small ε₂.", "From 0.76 eV to 1.45 eV, ε₁ is negative for one polarisation and positive for another, and that is the widest of several such stretches. But to count as hyperbolic it has to be larger in size than ε₂ in both, and no such range is 0.05 eV wide. Within that stretch it comes nearest at 1.24 eV, where ε is −6.2 + 16i across c and 5.7 + 34i along c."]}, "run_times": {"this_property": ["r²SCAN single point with independent-particle optics (5 atoms, 576 k-points, 69 bands, k·p interpolation between the k-points): 45 s on 4 vCPUs (AMD EPYC)."]}}